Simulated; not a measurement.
{"formula": "CsRbPdF4", "space_group": "Pmmm", "property": "spin–orbit splittings at the band edges", "method": {"name": "r²SCAN with spin–orbit coupling", "program": "dft", "known_error": "In our tests on 11 semiconductors with no atom heavier than tellurium, r²SCAN's split-off energies were typically 5% under the measured ones (in Carrier and Wei, arXiv:cond-mat/0403409), while its gaps are usually too narrow, and its spin splittings have had only one test against measurement (Sakano et al., arXiv:1205.3005)."}, "notes": ["The bands, and so the gap, were made self-consistent with spin–orbit coupling, with no atom moved.", "The crystal has an inversion, which with time reversal keeps every level twofold, so no band's spins are split.", "Coordinates of k are in the reciprocal axes of the conventional cell.", "The remaining notes are on the crystal's structure and ground state.", "In our tests on compounds of Rh, Ir, Pd, Pt or Au with oxygen or a halogen, the gap in r²SCAN was typically 30 to 50% narrower than HSE06's, which may itself be too wide."], "structure": {"cell": {"a": 3.821, "b": 6.249, "c": 6.649}, "sites": [["Cs", "1a", 0, 0, 0], ["Rb", "1g", 0, 0.5, 0.5], ["Pd", "1d", 0.5, 0, 0.5], ["F", "4v", 0.5, 0.2252, 0.2924]], "relaxed_in": "r²SCAN", "starting_structure": "a calculated one from the Open Quantum Materials Database"}, "values": {"r²SCAN_gap_without_the_coupling_eV": 2.2, "r²SCAN_gap_with_the_coupling_eV": 2.16, "valence_top_at": "zone-boundary point k = (0.5, 0.5, 0.5)", "conduction_bottom_at": "zone-boundary point k = (0.5, 0.5, 0.5)", "valence_spin_splitting_meV": 0, "valence_spin_splitting_coefficient_α_eV_Å": 0, "conduction_spin_splitting_meV": 0, "conduction_spin_splitting_coefficient_α_eV_Å": 0}, "ground_state": {"method": "r²SCAN", "program": "dft", "energy_above_hull_meV_per_atom": 2, "magnetic_order": "none"}, "notes_on_the_results": {"notes": ["Without the coupling, the valence edge at the zone-boundary point k = (0.5, 0.5, 0.5) has three levels within 537 meV. With it, the second pair of levels there lies 415 meV lower than the first, and the third 668 meV lower. The closest fit to one threefold level has a split-off energy of 310 meV. That doesn't count as a value, since levels so far apart may be unrelated, and fit by chance.", "Without the coupling, the conduction edge isn't a threefold level that lies clear of the other bands, so it gets no split-off energy."]}, "run_times": {"this_property": ["r²SCAN+SOC single point with band energies (7 atoms, 60 k-points, with a search for the band edges over many further k-points): 10 s on 16 vCPUs (Intel Xeon)."]}}